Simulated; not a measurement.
{"formula": "PtUSe4", "space_group": "P2/m", "property": "altermagnetism and spin splitting", "method": {"name": "r²SCAN+rVV10", "program": "dft", "known_error": "Its classing of a given order agreed with a second analysis for all 137 antiferromagnets in our tests, so it is as sure as the calculated order and structure."}, "notes": ["These values belong to the calculated collinear order, which may well not be the real one, and another order would have others.", "The values leave out spin–orbit coupling.", "The remaining notes are on the crystal's structure and ground state.", "A partly filled 5f shell has several states in r²SCAN, and a calculation can end in one that is up to 0.1 eV per atom above the lowest, with another gap and another ranking of the magnetic orders.", "The moments on uranium are the spins alone, without the orbital moment, which opposes the spin and is usually as large or larger. The real moments on uranium, and their order, may be quite different, or they may vanish.", "r²SCAN puts the filled 5f levels of uranium too high and the empty ones too low, which can close a gap.", "r²SCAN+rVV10 can give a metal moments that are too large, or that the real one lacks, and can choose the wrong order."], "structure": {"cell": {"a": 6.12, "b": 3.913, "c": 6.164, "beta": 94.31}, "sites": [["Pt", "1a", 0, 0, 0], ["U", "1e", 0.5, 0.5, 0], ["Se", "2m", 0.3096, 0, 0.7252], ["Se", "2n", 0.1407, 0.5, 0.2437]], "relaxed_in": "r²SCAN+rVV10", "starting_structure": "a calculated one from the Alexandria database"}, "values": {"is_altermagnet": false, "largest_spin_moment_within_a_sphere_μB": 1.7}, "ground_state": {"method": "r²SCAN+rVV10", "program": "dft", "energy_above_hull_meV_per_atom": 110, "magnetic_order": "antiferromagnetic"}, "notes_on_the_results": {"notes": ["In the calculated order, spins are parallel out to 3.91 Å, and opposed in all of the U–U pairs at 6.12 Å and in none at 6.16 Å. The real crystal's pattern can be another.", "It isn't an altermagnet, since a translation takes one spin's atoms to the other's, which makes the two spins' bands the same at every k-point. None of the orders that were searched is one."]}}